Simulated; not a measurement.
{"formula": "MoPd5Au4", "space_group": "P4/mmm", "property": "electric field gradients and quadrupole couplings", "method": {"name": "r²SCAN", "program": "our DFT code", "known_error": "These runs use's own PAW data, which differ from the ground state's."}, "notes": ["The gradients are for atoms at rest. Vzz is the tensor's principal value of largest size. A coupling is the size of eQVzz/h, for the isotope's tabulated quadrupole moment Q (Stone, IAEA, INDC(NDS)-0833, 2021). A site's number counts its element's sites in the structure's order.", "Spin–orbit coupling is left out, which can move the gradients at and beside Au. In our tests it moved some heavy elements' by next to nothing, and Bi's in Bi₂Se₃ by over half."], "caution": "Some of these results are doubtful; see the notes after them.", "values": {"sites": {"Mo": {"Vzz_1e21_V_per_m2": 2.2, "asymmetry": 0.0, "isotope": "95Mo", "quadrupole_coupling_size_MHz": 1.17, "highest_NQR_line_MHz": 0.351}, "Pd1": {"Vzz_1e21_V_per_m2": -2.11, "asymmetry": 0.0, "isotope": "105Pd", "quadrupole_coupling_size_MHz": 33.7, "highest_NQR_line_MHz": 10.1}, "Pd2": {"Vzz_1e21_V_per_m2": null}, "Pd3": {"Vzz_1e21_V_per_m2": -1.92, "asymmetry": 0.0, "isotope": "105Pd", "quadrupole_coupling_size_MHz": 30.7, "highest_NQR_line_MHz": 9.2}, "Au1": {"Vzz_1e21_V_per_m2": 4.44, "asymmetry": 0.0, "Vzz_axis": "along c", "isotope": "197Au", "quadrupole_coupling_size_MHz": 58.7, "highest_NQR_line_MHz": 29.3}, "Au2": {"Vzz_1e21_V_per_m2": -0.68, "asymmetry": 0.0, "Vzz_axis": "along c", "isotope": "197Au", "quadrupole_coupling_size_MHz": 9.02, "highest_NQR_line_MHz": 4.51}}}, "structure": {"cell": {"a": 2.81, "c": 20.149}, "sites": [["Mo", "1a", 0, 0, 0], ["Pd", "1d", 0.5, 0.5, 0.5], ["Pd", "2h", 0.5, 0.5, 0.0929], ["Pd", "2h", 0.5, 0.5, 0.2981], ["Au", "2g", 0, 0, 0.1975], ["Au", "2g", 0, 0, 0.3991]], "relaxed_in": "r²SCAN", "starting_structure": "a calculated one from the Alexandria database"}, "ground_state": {"method": "r²SCAN", "program": "our DFT code", "energy_above_hull_meV_per_atom": 11, "magnetic_order": "none"}, "notes_on_the_results": {"notes": ["In 10²¹ V/m², Vzz comes out as −0.18 (asymmetry 0.00) at Pd2. That isn't given as a value, since it changes much with the k-points.", "By Löwdin's projections in our DFT code, Au1's d orbitals hold 9.73 electrons, and dxy + dx²−y² − (dxz + dyz)/2 − dz² is −0.01, with z along the axis of Vzz; Au2's d orbitals hold 9.73 electrons, and dxy + dx²−y² − (dxz + dyz)/2 − dz² is −0.01, with z along the axis of Vzz. These counts move charge from anions to cations, so they compare only between sites with like neighbours, and to about 0.03 electron. A positive imbalance makes Vzz more positive, but uneven p orbitals, which aren't counted, often outweigh it.", "The gradient at Pd1 and Pd3 is what is left of large parts that cancel. In our repeats of gradients over 0.3 × 10²¹ V/m² that passed our other checks, our DFT code's and VASP's sizes differed by over a quarter at 3 of 36 sites of Pd.", "The gradient at Au1 and Au2 is less sure than the known error says. Those of linear gold(I) were 11 to 38% too small, and those of square-planar gold(III) up to 1.9 mm/s off, most of all where the measured one is near zero.", "At Mo, Pd1 and Pd3, a coarser mesh of k-points may change the gradient by up to a quarter, or by 0.04 × 10²¹ V/m² where it is small."]}, "run_times": {"this_property": ["Our DFT code, r²SCAN single point with electric field gradients (10 atoms, 2,646 k-points): 2.0 min on 4 vCPUs (Intel Xeon).", "Our DFT code, r²SCAN single point with electric field gradients on a coarser k-mesh as a check (10 atoms, 1,156 k-points): 76 s on 4 vCPUs (Intel Xeon).", "Our DFT code, r²SCAN single point (10 atoms, 676 k-points): 37 s on 4 vCPUs (AMD EPYC).", "Together these used 16 vCPU-minutes."]}}